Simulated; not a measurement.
{"formula": "RbIn2AcBr6", "space_group": "R3", "property": "relaxed structure and formation energy", "method": {"name": "r²SCAN+rVV10", "program": "dft", "known_error": "On compounds with a large volume per atom in our tests, it missed measured formation enthalpies by 0.06 eV per atom and volumes by 1.7% on average."}, "notes": ["A learned potential took the relaxation's first steps, and DFT finished it. No distortion of lower symmetry was looked for, except any that an order of spins or orbitals brings, so the crystal may be unstable against one.", "The values with spin–orbit coupling rest on a further run, with no atom moved. All the others leave it out.", "The hull is built from a list of measured and predicted phases of these elements, in the same method. Most of those were relaxed by a learned potential and then loosely by DFT, which in a few left the potential's cell as it was.", "A label such as In1 counts that element's sites, in the structure's order.", "The formation energy is relative to bcc Rb, fcc In, fcc Ac and solid Br₂.", "Our list of phases has no other structure of this formula, so none was compared.", "Actinium has no stable isotope, so this crystal is radioactive.", "The gap of a halide in r²SCAN+rVV10 is typically 25 to 35% too narrow, by our tests."], "caution": "Some of these results are doubtful; see the notes after them.", "structure": {"cell": {"a": 8.52, "c": 18.429}, "sites": [["Rb", "3a", 0, 0, 0], ["In", "3a", 0, 0, 0.2426], ["In", "3a", 0, 0, 0.762], ["Ac", "3a", 0, 0, 0.5309], ["Br", "9b", 0.0481, 0.3143, 0.13], ["Br", "9b", 0.08, 0.6842, 0.3103]], "relaxed_in": "r²SCAN+rVV10", "before_relaxation": {"source": "a calculated one from the Alexandria database", "space_group": "R3", "cell": {"a": 8.38, "c": 21.843}, "sites": [["Rb", "3a", 0, 0, 0], ["In", "3a", 0, 0, 0.2038], ["In", "3a", 0, 0, 0.711], ["Ac", "3a", 0, 0, 0.5109], ["Br", "9b", 0.0385, 0.3347, 0.1085], ["Br", "9b", 0.0643, 0.6815, 0.2698]]}}, "values": {"formation_energy_eV_per_atom": -1.564, "energy_above_hull_meV_per_atom": 102, "cohesive_energy_eV_per_atom": 3.45, "band_gap_eV": 3.45, "gap_is_direct": false, "least_direct_gap_eV": 3.61, "density_g_per_cm3": 4.39, "volume_Å3_per_atom": 38.62, "magnetic_order": "none", "formation_energy_with_spin_orbit_eV_per_atom": -1.557, "band_gap_with_spin_orbit_eV": 3.37, "least_direct_gap_with_spin_orbit_eV": 3.51, "dimensions_of_bonding": 3, "is_polar": true, "nearest_neighbours_Å": {"Ac–Br": 3.03, "In–Br": 3.12, "Rb–Br": 3.32}, "neighbours": {"Rb": "6 Br (3 at 3.32 and 3 at 3.46 Å)", "In1": "6 Br (3 at 3.25 and 3 at 3.33 Å)", "In2": "6 Br (3 at 3.12 and 3 at 3.39 Å)", "Ac": "6 Br (3 at 3.03 and 3 at 3.05 Å) [AcBr₆ octahedron, angles 79 to 104°]", "Br1": "1 Ac at 3.03 Å, 2 In at 3.25 and 3.39 Å and 1 Rb at 3.46 Å", "Br2": "1 Ac at 3.05 Å, 2 In at 3.12 and 3.33 Å and 1 Rb at 3.32 Å"}, "lowest_mixture_of_other_formulas": [{"formula": "InBr", "space_group": "Cmcm", "share_of_atoms": 0.4, "formation_energy_eV_per_atom": -0.741, "structure_is_from": "the Materials Project"}, {"formula": "Rb2AcBr5", "space_group": "Pnma", "share_of_atoms": 0.4, "formation_energy_eV_per_atom": -2.226, "structure_is_by_analogy": true}, {"formula": "AcBr3", "space_group": "P6_3/m", "share_of_atoms": 0.2, "formation_energy_eV_per_atom": -2.394, "structure_is_from": "the Materials Project"}], "energy_above_that_mixture_meV_per_atom": 102}, "notes_on_the_results": {"notes": ["The crystal's relaxation moved far from the starting structure.", "Through its 6 Br, In1 shares edges with 3 Ac, and corners with 6 In (In–Br–In 116 to 137°). Through its 6 Br, In2 shares a face with 1 Ac, and corners with 6 In (In–Br–In 116 to 137°) and 3 Ac. Through its 6 Br, Ac shares a face with 1 In, edges with 3 In, and corners with 3 In. That count leaves out Rb.", "No moments survive from a start with parallel spins.", "The band gap is indirect, from Γ to a point near k = (0.18, 0.35, 0.89). The least direct gap lies at a point near k = (0.14, 0.33, 0.99). Here k is in the reciprocal axes of the conventional cell."]}, "run_times": {"relaxation_and_ground_state": ["The learned potential PET-MAD, first guess at the structure, which DFT may not use (10 atoms): 14 s on 4 vCPUs (AMD EPYC).", "r²SCAN+rVV10 single point, 2 runs (10 atoms, 3×3×3 k-mesh): 51 s and 3.1 min (spin-polarised) on 4 vCPUs (Intel Xeon).", "r²SCAN+rVV10 relaxation, 2 runs (10 atoms): 35 s (98 k-points, 2 steps) and 4.8 min (3×3×3 k-mesh, 18 steps) on 16 vCPUs (Intel Xeon).", "r²SCAN+rVV10 relaxation (10 atoms, 3×3×3 k-mesh, 2 steps): 68 s on 4 vCPUs (Intel Xeon).", "r²SCAN+rVV10 single point with band energies, 3 runs (10 atoms, 3×3×3 k-mesh): from 11 s (bands at 47 k-points) to 36 s (bands at 60 k-points) on 16 vCPUs, summing to 73 s.", "r²SCAN+rVV10+SOC single point with band energies (10 atoms, 3×3×3 k-mesh, bands at 12 k-points): 51 s on 16 vCPUs (Intel Xeon).", "Together these used 2.3 vCPU-hours."]}}